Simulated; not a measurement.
{"series": "On fluorides and fluorinated surfaces, BBr₃ hands one Br to a metal atom, and leaves with one of the surface's halogen atoms", "what_changes": "the surface", "about": "These values are gathered from the members' own records, and the series may have further members that aren't given here. A pair of members is compared in the methods that have both. The methods disagree on it if two put it in opposite orders, each by more than any stated margin, and it's otherwise too close to tell if one is within that margin. Signs are counted likewise. A percentage is null where the mean size is within the margin. Agreement between methods doesn't show that they're right.", "quantities": [{"quantity": "the barrier from the lowest earlier minimum on the surface to the saddle, in eV", "methods_and_checks": [{"for": ["GaF₃(01-12) at its fivefold site", "HfF₄(100)", "InF₃(01-12)", "LaF₃(0001)", "LiF(100)", "ScF₃(100) at its fivefold site", "ZnF₂(110)", "amorphous AlOF", "amorphous Al₂O₃ with 7.2 F per nm²", "amorphous HfF₄", "amorphous HfO₂ with 6.7 F per nm²", "fluorinated monoclinic HfO₂(-111), with 18.3 F per nm²", "fluorinated monoclinic ZrO₂(-111), with 18.0 F per nm²", "fluorinated wurtzite ZnO(10-10), with 11.9 F per nm²", "fluorinated α-Al₂O₃(0001), with 10.2 F per nm²", "fluorinated α-Al₂O₃(0001), with 15.3 F per nm²", "fluorinated β-Ga₂O₃(010), with 11.6 F per nm²", "α-AlF₃(01-12) at its fivefold site", "α-AlF₃(01-12) at its sixfold site", "α-AlF₃(01-12) with one added AlF₃ unit", "β-ZrF₄(-111)", "β-ZrF₄(100)"], "about": "A model of a step in thermal atomic layer etching. Materials and reagents are varied systematically, so this pair needn't be a known or workable etch. A star marks what is bound to the surface. Each gas is the one written molecule, though some would condense or form dimers, as those of Al and Ga do strongly. Plane-wave PAW DFT on slabs in the DFT code, with no zero-point terms. A learned potential proposed the structures, r²SCAN+rVV10 converged them, and any other method is a single point on those. This sort missed our check against the temperatures at which chlorosilanes begin to exchange Cl for F on fluoride powders, which tests only an order. Over 14 cases, the path's highest point over the free reagent in r²SCAN+rVV10 put 16 of 22 like pairs (73%) in the measured order, where the mark was 75% and chance gives 50%. No other reagent or sort of surface was tested. Si(CH₃)₄, which doesn't react, lay above SiCl₄ on 5 of the 5 fluorides that have both values, where the mark was 5 of 6. No single step's measured barrier was found. RPBE has no dispersion term, so can put a state that dispersion binds, as it does a large adsorbed molecule, far too high. The methods' agreement is therefore also counted without it. On bare oxides alone, it found a lower one in 4 of 7. "}, {"for": ["amorphous SiO₂ with 4.1 F per nm²", "α-cristobalite SiO₂(101) with 4.9 F per nm²"], "about": "A model of a step in thermal atomic layer etching. Materials and reagents are varied systematically, so this pair needn't be a known or workable etch. A star marks what is bound to the surface. Each gas is the one written molecule, though some would condense or form dimers, as those of Al and Ga do strongly. Plane-wave PAW DFT on slabs in the DFT code, with no zero-point terms. A learned potential proposed the structures, r²SCAN+rVV10 converged them, and any other method is a single point on those. This sort missed our check against the temperatures at which chlorosilanes begin to exchange Cl for F on fluoride powders, which tests only an order. Over 14 cases, the path's highest point over the free reagent in r²SCAN+rVV10 put 16 of 22 like pairs (73%) in the measured order, where the mark was 75% and chance gives 50%. No other reagent or sort of surface was tested. Si(CH₃)₄, which doesn't react, lay above SiCl₄ on 5 of the 5 fluorides that have both values, where the mark was 5 of 6. No single step's measured barrier was found. RPBE has no dispersion term, so can put a state that dispersion binds, as it does a large adsorbed molecule, far too high. The methods' agreement is therefore also counted without it. A value “on a cluster” is a hybrid's on the slab, corrected to the named method on a cluster that is cut from it, and so isn't independent of that hybrid's. On bare oxides alone, it found a lower one in 4 of 7. "}], "members": [{"member": "GaF₃(01-12) at its fivefold site", "note": "F* + BBr₃ → Br* + BFBr₂. B goes to a terminal F that isn't bonded to that Ga atom. The B–F bond forms before the path's start. Any barrier on the way into that adduct is unknown. In r²SCAN+rVV10 this path's own products lie 0.3 eV above the saddle. Its own record lists a doubt. Its saddle is very loose, or another motion's.", "r²SCAN+rVV10": 0.14, "HSE06-D3(BJ)": 0.17, "rev-vdW-DF2": 0.11, "RPBE": 0.04, "ωB97M-V": 0.1}, {"member": "HfF₄(100)", "note": "No reliable value was found."}, {"member": "InF₃(01-12)", "note": "F* + BBr₃ → Br* + BFBr₂. B goes to a bridging F of the same In atom. The path rises with no saddle."}, {"member": "LaF₃(0001)", "note": "F* + BBr₃ → Br* + BFBr₂. B goes to a bridging F that isn't bonded to that La atom. The B–F bond forms before the path's start. A rough scan in DFT found no higher saddle on the way into that adduct. In r²SCAN+rVV10 another proposed path, which wasn't followed, has a saddle 0.2 eV lower. Its own record lists a doubt.", "r²SCAN+rVV10": 0.66, "HSE06-D3(BJ)": 0.63, "rev-vdW-DF2": 0.6, "RPBE": 0.32, "ωB97M-V": 0.71}, {"member": "LiF(100)", "note": "F* + BBr₃ → Br* + BFBr₂. B goes to a bridging F of the same Li atom. Its own record lists a doubt. Its saddle is very loose, or another motion's.", "r²SCAN+rVV10": 0.49, "HSE06-D3(BJ)": 0.5, "rev-vdW-DF2": 0.45, "RPBE": 0.25, "ωB97M-V": 0.5}, {"member": "ScF₃(100) at its fivefold site", "note": "F* + BBr₃ → Br* + BFBr₂. B goes to a terminal F that isn't bonded to that Sc atom. The B–F bond is already made at the path's start, so its saddle is only a later part's, and an earlier one may lie higher. In r²SCAN+rVV10 this path's own products lie 0.5 eV above the saddle. Its own record lists a doubt.", "r²SCAN+rVV10": 0.26, "HSE06-D3(BJ)": 0.33, "rev-vdW-DF2": 0.27, "RPBE": 0.28, "ωB97M-V": 0.28}, {"member": "ZnF₂(110)", "note": "F* + BBr₃ → Br* + BFBr₂. B goes to a bridging F that isn't bonded to that Zn atom. In r²SCAN+rVV10 this path's own products lie 0.6 eV above the saddle. No path was converged up to one of its minima, so a higher saddle may lie there. Its own record lists a doubt.", "r²SCAN+rVV10": 0.39, "HSE06-D3(BJ)": 0.41, "rev-vdW-DF2": 0.34, "RPBE": 0.29, "ωB97M-V": 0.34}, {"member": "amorphous AlOF", "note": "No reliable value was found."}, {"member": "amorphous Al₂O₃ with 7.2 F per nm²", "note": "No reliable value was found."}, {"member": "amorphous HfF₄", "note": "F* + BBr₃ → Br* + BFBr₂. B goes to a terminal F of the same Hf atom. Its own record lists a doubt.", "r²SCAN+rVV10": 0.04, "HSE06-D3(BJ)": 0.03, "rev-vdW-DF2": 0.04, "RPBE": 0.05, "ωB97M-V": 0.02}, {"member": "amorphous HfO₂ with 6.7 F per nm²", "note": "F* + BBr₃ → Br* + BFBr₂. B goes to a terminal F of the same Hf atom. The whole face can rebuild to a lower form. The path rises with no saddle."}, {"member": "amorphous SiO₂ with 4.1 F per nm²", "note": "F* + BBr₃ → Br* + BFBr₂. B goes to a terminal F of the same Si atom. It's on the prepared surface, which can rebuild to a lower form. Its own record lists a doubt.", "r²SCAN+rVV10": 1.58, "CCSD(T) on a cluster": 1.76, "HSE06-D3(BJ)": 1.64, "rev-vdW-DF2": 1.53, "RPBE": 1.43, "ωB97M-V": 1.59}, {"member": "fluorinated monoclinic HfO₂(-111), with 18.3 F per nm²", "note": "No reliable value was found."}, {"member": "fluorinated monoclinic ZrO₂(-111), with 18.0 F per nm²", "note": "F* + BBr₃ → Br* + BFBr₂. B goes to a terminal F that isn't bonded to that Zr atom. The path starts after a move of one of the surface's F, whose barrier is unknown. It's on the prepared surface, which can rebuild to a lower form. Its own record lists a doubt.", "r²SCAN+rVV10": 0.42, "HSE06-D3(BJ)": 0.48, "rev-vdW-DF2": 0.51, "RPBE": 1.19, "ωB97M-V": 0.37}, {"member": "fluorinated wurtzite ZnO(10-10), with 11.9 F per nm²", "note": "F* + BBr₃ → Br* + BFBr₂. B goes to a bridging F of the same Zn atom. Another pose relaxed to a reacted state, so there may be an easier way. It's on the prepared surface, which can rebuild to a lower form. Its own record lists a doubt.", "r²SCAN+rVV10": 0.05, "HSE06-D3(BJ)": 0.1, "rev-vdW-DF2": 0.11, "RPBE": 0.25, "ωB97M-V": 0.06}, {"member": "fluorinated α-Al₂O₃(0001), with 10.2 F per nm²", "note": "F* + BBr₃ → Br* + BFBr₂. B goes to a terminal F of the same Al atom. The B–F bond forms before the path's start. Any barrier on the way into that adduct is unknown. It's on the prepared surface, which can rebuild to a lower form. A path with no barrier was found."}, {"member": "fluorinated α-Al₂O₃(0001), with 15.3 F per nm²", "note": "F* + BBr₃ → Br* + BFBr₂. B goes to a bridging F of the same Al atom. The path also pulls the metal atom from its site. Its path ends far above the lowest product."}, {"member": "fluorinated β-Ga₂O₃(010), with 11.6 F per nm²", "note": "F* + BBr₃ → Br* + BFBr₂. B goes to a terminal F that isn't bonded to that Ga atom. Once the gas had left, the ligand moved to another atom. It's on the prepared surface, which can rebuild to a lower form. No saddle was found on its path, and the barrier is unknown."}, {"member": "α-AlF₃(01-12) at its fivefold site", "note": "F* + BBr₃ → Br* + BFBr₂. B goes to a terminal F that isn't bonded to that Al atom. The B–F bond forms before the path's start. A rough scan in DFT found no higher saddle on the way into that adduct. In r²SCAN+rVV10 this path's own products lie 0.3 eV above the saddle. Once the gas had left, the ligand moved to another atom.", "r²SCAN+rVV10": 0.58, "HSE06-D3(BJ)": 0.59, "rev-vdW-DF2": 0.53, "RPBE": 0.37, "ωB97M-V": 0.53}, {"member": "α-AlF₃(01-12) at its sixfold site", "note": "F* + BBr₃ → Br* + BFBr₂. B goes to a terminal F of the same Al atom. The B–F bond forms before the path's start. A rough scan in DFT found no higher saddle on the way into that adduct. In r²SCAN+rVV10 this path's own products lie 0.2 eV above the saddle.", "r²SCAN+rVV10": 0.62, "HSE06-D3(BJ)": 0.61, "rev-vdW-DF2": 0.56, "RPBE": 0.4, "ωB97M-V": 0.57}, {"member": "α-AlF₃(01-12) with one added AlF₃ unit", "note": "No reliable value was found."}, {"member": "α-cristobalite SiO₂(101) with 4.9 F per nm²", "note": "F* + BBr₃ → Br* + BFBr₂. B goes to a terminal F of the same Si atom.", "r²SCAN+rVV10": 1.43, "CCSD(T) on a cluster": 1.59, "HSE06-D3(BJ)": 1.41, "rev-vdW-DF2": 1.36, "RPBE": 1.54, "ωB97M-V": 1.42}, {"member": "β-ZrF₄(-111)", "note": "F* + BBr₃ → Br* + BFBr₂. B goes to a terminal F of the same Zr atom.", "r²SCAN+rVV10": 0.45, "HSE06-D3(BJ)": 0.54, "rev-vdW-DF2": 0.47, "RPBE": 0.36, "ωB97M-V": 0.46}, {"member": "β-ZrF₄(100)", "note": "No reliable value was found."}], "agreement": {"margin": 0.03, "all methods but RPBE and CCSD(T) on a cluster": {"on_each_member's_sign": {"agree": 12, "disagree": 0, "too_close_to_tell": 1}, "on_each_pair's_order": {"agree": 68, "disagree": 3, "too_close_to_tell": 7}}, "all methods": {"on_each_member's_sign": {"agree": 12, "disagree": 0, "too_close_to_tell": 1}, "on_each_pair's_order": {"agree": 55, "disagree": 12, "too_close_to_tell": 11}}, "HSE06-D3(BJ) against r²SCAN+rVV10": {"on_each_member's_sign": {"agree": 12, "disagree": 0, "too_close_to_tell": 1}, "on_each_pair's_order": {"agree": 71, "disagree": 1, "too_close_to_tell": 6}, "mean_difference": 0.0254, "mean_absolute_difference_as_percent_of_the_mean_size": 6.6, "mean_absolute_difference_in_changes_between_members_as_percent_of_their_mean_size": 8.9}, "rev-vdW-DF2 against r²SCAN+rVV10": {"on_each_member's_sign": {"agree": 13, "disagree": 0}, "on_each_pair's_order": {"agree": 70, "disagree": 1, "too_close_to_tell": 7}, "mean_difference": -0.0177, "mean_absolute_difference_as_percent_of_the_mean_size": 8.3, "mean_absolute_difference_in_changes_between_members_as_percent_of_their_mean_size": 11.0}, "ωB97M-V against r²SCAN+rVV10": {"on_each_member's_sign": {"agree": 12, "disagree": 0, "too_close_to_tell": 1}, "on_each_pair's_order": {"agree": 74, "disagree": 0, "too_close_to_tell": 4}, "mean_difference": -0.0123, "mean_absolute_difference_as_percent_of_the_mean_size": 5.3, "mean_absolute_difference_in_changes_between_members_as_percent_of_their_mean_size": 7.6}, "RPBE against r²SCAN+rVV10": {"on_each_member's_sign": {"agree": 13, "disagree": 0}, "on_each_pair's_order": {"agree": 56, "disagree": 11, "too_close_to_tell": 11}, "mean_difference": -0.0262, "mean_absolute_difference_as_percent_of_the_mean_size": 36.0, "mean_absolute_difference_in_changes_between_members_as_percent_of_their_mean_size": 56.7}, "CCSD(T) on a cluster against r²SCAN+rVV10": {"on_each_member's_sign": {"agree": 2, "disagree": 0}, "on_each_pair's_order": {"agree": 1, "disagree": 0}, "mean_difference": 0.17, "mean_absolute_difference_as_percent_of_the_mean_size": 11.3, "mean_absolute_difference_in_changes_between_members_as_percent_of_their_mean_size": 13.3}}}, {"quantity": "the largest rise on the whole way from the reactants to the products, any desorption included, in eV", "methods_and_checks": [{"for": ["GaF₃(01-12) at its fivefold site", "HfF₄(100)", "InF₃(01-12)", "LaF₃(0001)", "LiF(100)", "ScF₃(100) at its fivefold site", "ZnF₂(110)", "amorphous AlOF", "amorphous Al₂O₃ with 7.2 F per nm²", "amorphous HfF₄", "amorphous HfO₂ with 6.7 F per nm²", "fluorinated monoclinic HfO₂(-111), with 18.3 F per nm²", "fluorinated monoclinic ZrO₂(-111), with 18.0 F per nm²", "fluorinated wurtzite ZnO(10-10), with 11.9 F per nm²", "fluorinated α-Al₂O₃(0001), with 10.2 F per nm²", "fluorinated α-Al₂O₃(0001), with 15.3 F per nm²", "fluorinated β-Ga₂O₃(010), with 11.6 F per nm²", "α-AlF₃(01-12) at its fivefold site", "α-AlF₃(01-12) at its sixfold site", "α-AlF₃(01-12) with one added AlF₃ unit", "β-ZrF₄(-111)", "β-ZrF₄(100)"], "about": "A model of a step in thermal atomic layer etching. Materials and reagents are varied systematically, so this pair needn't be a known or workable etch. A star marks what is bound to the surface. Each gas is the one written molecule, though some would condense or form dimers, as those of Al and Ga do strongly. Plane-wave PAW DFT on slabs in the DFT code, with no zero-point terms. A learned potential proposed the structures, r²SCAN+rVV10 converged them, and any other method is a single point on those. This sort missed our check against the temperatures at which chlorosilanes begin to exchange Cl for F on fluoride powders, which tests only an order. Over 14 cases, the path's highest point over the free reagent in r²SCAN+rVV10 put 16 of 22 like pairs (73%) in the measured order, where the mark was 75% and chance gives 50%. No other reagent or sort of surface was tested. Si(CH₃)₄, which doesn't react, lay above SiCl₄ on 5 of the 5 fluorides that have both values, where the mark was 5 of 6. No single step's measured barrier was found. RPBE has no dispersion term, so can put a state that dispersion binds, as it does a large adsorbed molecule, far too high. The methods' agreement is therefore also counted without it. On bare oxides alone, it found a lower one in 4 of 7. "}, {"for": ["amorphous SiO₂ with 4.1 F per nm²", "α-cristobalite SiO₂(101) with 4.9 F per nm²"], "about": "A model of a step in thermal atomic layer etching. Materials and reagents are varied systematically, so this pair needn't be a known or workable etch. A star marks what is bound to the surface. Each gas is the one written molecule, though some would condense or form dimers, as those of Al and Ga do strongly. Plane-wave PAW DFT on slabs in the DFT code, with no zero-point terms. A learned potential proposed the structures, r²SCAN+rVV10 converged them, and any other method is a single point on those. This sort missed our check against the temperatures at which chlorosilanes begin to exchange Cl for F on fluoride powders, which tests only an order. Over 14 cases, the path's highest point over the free reagent in r²SCAN+rVV10 put 16 of 22 like pairs (73%) in the measured order, where the mark was 75% and chance gives 50%. No other reagent or sort of surface was tested. Si(CH₃)₄, which doesn't react, lay above SiCl₄ on 5 of the 5 fluorides that have both values, where the mark was 5 of 6. No single step's measured barrier was found. RPBE has no dispersion term, so can put a state that dispersion binds, as it does a large adsorbed molecule, far too high. The methods' agreement is therefore also counted without it. A value “on a cluster” is a hybrid's on the slab, corrected to the named method on a cluster that is cut from it, and so isn't independent of that hybrid's. On bare oxides alone, it found a lower one in 4 of 7. "}]}, {"quantity": "the saddle's energy from the gas, in eV", "methods_and_checks": [{"for": ["GaF₃(01-12) at its fivefold site", "HfF₄(100)", "InF₃(01-12)", "LaF₃(0001)", "LiF(100)", "ScF₃(100) at its fivefold site", "ZnF₂(110)", "amorphous AlOF", "amorphous Al₂O₃ with 7.2 F per nm²", "amorphous HfF₄", "amorphous HfO₂ with 6.7 F per nm²", "fluorinated monoclinic HfO₂(-111), with 18.3 F per nm²", "fluorinated monoclinic ZrO₂(-111), with 18.0 F per nm²", "fluorinated wurtzite ZnO(10-10), with 11.9 F per nm²", "fluorinated α-Al₂O₃(0001), with 10.2 F per nm²", "fluorinated α-Al₂O₃(0001), with 15.3 F per nm²", "fluorinated β-Ga₂O₃(010), with 11.6 F per nm²", "α-AlF₃(01-12) at its fivefold site", "α-AlF₃(01-12) at its sixfold site", "α-AlF₃(01-12) with one added AlF₃ unit", "β-ZrF₄(-111)", "β-ZrF₄(100)"], "about": "A model of a step in thermal atomic layer etching. Materials and reagents are varied systematically, so this pair needn't be a known or workable etch. A star marks what is bound to the surface. Each gas is the one written molecule, though some would condense or form dimers, as those of Al and Ga do strongly. Plane-wave PAW DFT on slabs in the DFT code, with no zero-point terms. A learned potential proposed the structures, r²SCAN+rVV10 converged them, and any other method is a single point on those. This sort missed our check against the temperatures at which chlorosilanes begin to exchange Cl for F on fluoride powders, which tests only an order. Over 14 cases, the path's highest point over the free reagent in r²SCAN+rVV10 put 16 of 22 like pairs (73%) in the measured order, where the mark was 75% and chance gives 50%. No other reagent or sort of surface was tested. Si(CH₃)₄, which doesn't react, lay above SiCl₄ on 5 of the 5 fluorides that have both values, where the mark was 5 of 6. No single step's measured barrier was found. RPBE has no dispersion term, so can put a state that dispersion binds, as it does a large adsorbed molecule, far too high. The methods' agreement is therefore also counted without it. On bare oxides alone, it found a lower one in 4 of 7. "}, {"for": ["amorphous SiO₂ with 4.1 F per nm²", "α-cristobalite SiO₂(101) with 4.9 F per nm²"], "about": "A model of a step in thermal atomic layer etching. Materials and reagents are varied systematically, so this pair needn't be a known or workable etch. A star marks what is bound to the surface. Each gas is the one written molecule, though some would condense or form dimers, as those of Al and Ga do strongly. Plane-wave PAW DFT on slabs in the DFT code, with no zero-point terms. A learned potential proposed the structures, r²SCAN+rVV10 converged them, and any other method is a single point on those. This sort missed our check against the temperatures at which chlorosilanes begin to exchange Cl for F on fluoride powders, which tests only an order. Over 14 cases, the path's highest point over the free reagent in r²SCAN+rVV10 put 16 of 22 like pairs (73%) in the measured order, where the mark was 75% and chance gives 50%. No other reagent or sort of surface was tested. Si(CH₃)₄, which doesn't react, lay above SiCl₄ on 5 of the 5 fluorides that have both values, where the mark was 5 of 6. No single step's measured barrier was found. RPBE has no dispersion term, so can put a state that dispersion binds, as it does a large adsorbed molecule, far too high. The methods' agreement is therefore also counted without it. A value “on a cluster” is a hybrid's on the slab, corrected to the named method on a cluster that is cut from it, and so isn't independent of that hybrid's. On bare oxides alone, it found a lower one in 4 of 7. "}]}, {"quantity": "the adsorption energy, in eV", "methods_and_checks": [{"for": ["GaF₃(01-12) at its fivefold site", "HfF₄(100)", "InF₃(01-12)", "LaF₃(0001)", "LiF(100)", "ScF₃(100) at its fivefold site", "ZnF₂(110)", "amorphous AlOF", "amorphous Al₂O₃ with 7.2 F per nm²", "amorphous HfF₄", "amorphous HfO₂ with 6.7 F per nm²", "fluorinated monoclinic HfO₂(-111), with 18.3 F per nm²", "fluorinated monoclinic ZrO₂(-111), with 18.0 F per nm²", "fluorinated wurtzite ZnO(10-10), with 11.9 F per nm²", "fluorinated α-Al₂O₃(0001), with 10.2 F per nm²", "fluorinated α-Al₂O₃(0001), with 15.3 F per nm²", "fluorinated β-Ga₂O₃(010), with 11.6 F per nm²", "α-AlF₃(01-12) at its fivefold site", "α-AlF₃(01-12) at its sixfold site", "α-AlF₃(01-12) with one added AlF₃ unit", "β-ZrF₄(-111)", "β-ZrF₄(100)"], "about": "A model of a step in thermal atomic layer etching. Materials and reagents are varied systematically, so this pair needn't be a known or workable etch. A star marks what is bound to the surface. Each gas is the one written molecule, though some would condense or form dimers, as those of Al and Ga do strongly. Plane-wave PAW DFT on slabs in the DFT code, with no zero-point terms. A learned potential proposed the structures, r²SCAN+rVV10 converged them, and any other method is a single point on those. This sort missed our check against the temperatures at which chlorosilanes begin to exchange Cl for F on fluoride powders, which tests only an order. Over 14 cases, the path's highest point over the free reagent in r²SCAN+rVV10 put 16 of 22 like pairs (73%) in the measured order, where the mark was 75% and chance gives 50%. No other reagent or sort of surface was tested. Si(CH₃)₄, which doesn't react, lay above SiCl₄ on 5 of the 5 fluorides that have both values, where the mark was 5 of 6. No single step's measured barrier was found. RPBE has no dispersion term, so can put a state that dispersion binds, as it does a large adsorbed molecule, far too high. The methods' agreement is therefore also counted without it. On bare oxides alone, it found a lower one in 4 of 7. "}, {"for": ["amorphous SiO₂ with 4.1 F per nm²", "α-cristobalite SiO₂(101) with 4.9 F per nm²"], "about": "A model of a step in thermal atomic layer etching. Materials and reagents are varied systematically, so this pair needn't be a known or workable etch. A star marks what is bound to the surface. Each gas is the one written molecule, though some would condense or form dimers, as those of Al and Ga do strongly. Plane-wave PAW DFT on slabs in the DFT code, with no zero-point terms. A learned potential proposed the structures, r²SCAN+rVV10 converged them, and any other method is a single point on those. This sort missed our check against the temperatures at which chlorosilanes begin to exchange Cl for F on fluoride powders, which tests only an order. Over 14 cases, the path's highest point over the free reagent in r²SCAN+rVV10 put 16 of 22 like pairs (73%) in the measured order, where the mark was 75% and chance gives 50%. No other reagent or sort of surface was tested. Si(CH₃)₄, which doesn't react, lay above SiCl₄ on 5 of the 5 fluorides that have both values, where the mark was 5 of 6. No single step's measured barrier was found. RPBE has no dispersion term, so can put a state that dispersion binds, as it does a large adsorbed molecule, far too high. The methods' agreement is therefore also counted without it. A value “on a cluster” is a hybrid's on the slab, corrected to the named method on a cluster that is cut from it, and so isn't independent of that hybrid's. On bare oxides alone, it found a lower one in 4 of 7. "}], "members": [{"member": "GaF₃(01-12) at its fivefold site", "note": "F* + BBr₃ → Br* + BFBr₂. The gas is bound as an adduct, by its B to the surface's F. Its own record lists a doubt.", "r²SCAN+rVV10": -1.3, "HSE06-D3(BJ)": -1.22, "rev-vdW-DF2": -1.0, "RPBE": 0.08, "ωB97M-V": -1.28}, {"member": "HfF₄(100)", "note": "F* + BBr₃ → Br* + BFBr₂. The gas is bound as an adduct, by its B to the surface's F. Its own record lists a doubt.", "r²SCAN+rVV10": -0.73, "HSE06-D3(BJ)": -0.61, "rev-vdW-DF2": -0.37, "RPBE": 0.81, "ωB97M-V": -0.7}, {"member": "InF₃(01-12)", "note": "F* + BBr₃ → Br* + BFBr₂. The gas is bound as an adduct, by its B to the surface's F. Its own record lists a doubt.", "r²SCAN+rVV10": -1.62, "HSE06-D3(BJ)": -1.7, "rev-vdW-DF2": -1.49, "RPBE": -0.71, "ωB97M-V": -1.55}, {"member": "LaF₃(0001)", "note": "F* + BBr₃ → Br* + BFBr₂. The gas is bound as an adduct, by its B to the surface's F. Its own record lists a doubt.", "r²SCAN+rVV10": -1.45, "HSE06-D3(BJ)": -1.62, "rev-vdW-DF2": -1.17, "RPBE": -0.08, "ωB97M-V": -1.56}, {"member": "LiF(100)", "note": "F* + BBr₃ → Br* + BFBr₂. The gas is bound as an adduct, by its B to the surface's F. Its own record lists a doubt.", "r²SCAN+rVV10": -0.86, "HSE06-D3(BJ)": -1.18, "rev-vdW-DF2": -0.66, "RPBE": 0.06, "ωB97M-V": -0.89}, {"member": "ScF₃(100) at its fivefold site", "note": "F* + BBr₃ → Br* + BFBr₂. The gas is bound as an adduct, by its B to the surface's F. Its own record lists a doubt.", "r²SCAN+rVV10": -1.49, "HSE06-D3(BJ)": -1.47, "rev-vdW-DF2": -1.15, "RPBE": -0.16, "ωB97M-V": -1.52}, {"member": "ZnF₂(110)", "note": "F* + BBr₃ → Br* + BFBr₂. The gas is bound as an adduct, by its B to the surface's F. Its own record lists a doubt.", "r²SCAN+rVV10": -1.58, "HSE06-D3(BJ)": -1.55, "rev-vdW-DF2": -1.29, "RPBE": -0.18, "ωB97M-V": -1.52}, {"member": "amorphous AlOF", "note": "F* + BBr₃ → Br* + BFBr₂. The gas is bound as an adduct, by its B to the surface's O. Its starting surface lies 0.2 eV above its lowest form. Its own record lists a doubt.", "r²SCAN+rVV10": -1.14, "HSE06-D3(BJ)": -1.24, "rev-vdW-DF2": -0.92, "RPBE": 0.19, "ωB97M-V": -1.19}, {"member": "amorphous Al₂O₃ with 7.2 F per nm²", "note": "F* + BBr₃ → Br* + BFBr₂. The gas is bound as an adduct, by its B to the surface's F. A ligand has all but passed to the surface. It's on the prepared surface, which can rebuild to a lower form. Its own record lists a doubt.", "r²SCAN+rVV10": -0.7, "HSE06-D3(BJ)": -0.84, "rev-vdW-DF2": -0.59, "RPBE": 0.12, "ωB97M-V": -0.72}, {"member": "amorphous HfF₄", "note": "F* + BBr₃ → Br* + BFBr₂. The gas is bound as an adduct, by its B to the surface's F. Its own record lists a doubt.", "r²SCAN+rVV10": -0.72, "HSE06-D3(BJ)": -0.69, "rev-vdW-DF2": -0.45, "RPBE": 0.57, "ωB97M-V": -0.69}, {"member": "amorphous HfO₂ with 6.7 F per nm²", "note": "F* + BBr₃ → Br* + BFBr₂. The gas is bound as an adduct, by its B to the surface's O. The whole face can rebuild to a lower form. Its starting surface lies 0.2 eV above its lowest form. Its own record lists a doubt.", "r²SCAN+rVV10": -1.52, "HSE06-D3(BJ)": -1.76, "rev-vdW-DF2": -1.16, "RPBE": 0.21, "ωB97M-V": -1.57}, {"member": "amorphous SiO₂ with 4.1 F per nm²", "note": "F* + BBr₃ → Br* + BFBr₂. It's on the prepared surface, which can rebuild to a lower form. Its own record lists a doubt.", "r²SCAN+rVV10": -0.51, "CCSD(T) on a cluster": -0.54, "HSE06-D3(BJ)": -0.65, "rev-vdW-DF2": -0.42, "RPBE": 0.4, "ωB97M-V": -0.56}, {"member": "fluorinated monoclinic HfO₂(-111), with 18.3 F per nm²", "note": "F* + BBr₃ → Br* + BFBr₂. It's on the prepared surface, which can rebuild to a lower form. Its own record lists a doubt.", "r²SCAN+rVV10": -0.46, "HSE06-D3(BJ)": -0.59, "rev-vdW-DF2": -0.34, "RPBE": 0.31, "ωB97M-V": -0.49}, {"member": "fluorinated monoclinic ZrO₂(-111), with 18.0 F per nm²", "note": "F* + BBr₃ → Br* + BFBr₂. It's on the prepared surface, which can rebuild to a lower form. Its own record lists a doubt.", "r²SCAN+rVV10": -0.48, "HSE06-D3(BJ)": -0.63, "rev-vdW-DF2": -0.36, "RPBE": 0.38, "ωB97M-V": -0.53}, {"member": "fluorinated wurtzite ZnO(10-10), with 11.9 F per nm²", "note": "F* + BBr₃ → Br* + BFBr₂. The gas is bound as an adduct, by its B to the surface's F. It's on the prepared surface, which can rebuild to a lower form. Its own record lists a doubt.", "r²SCAN+rVV10": -1.3, "HSE06-D3(BJ)": -1.3, "rev-vdW-DF2": -1.0, "RPBE": 0.03, "ωB97M-V": -1.24}, {"member": "fluorinated α-Al₂O₃(0001), with 10.2 F per nm²", "note": "F* + BBr₃ → Br* + BFBr₂. The gas is bound as an adduct, by its B to the surface's F. It's on the prepared surface, which can rebuild to a lower form. Its own record lists a doubt.", "r²SCAN+rVV10": -0.57, "HSE06-D3(BJ)": -0.65, "rev-vdW-DF2": -0.36, "RPBE": 0.6, "ωB97M-V": -0.61}, {"member": "fluorinated α-Al₂O₃(0001), with 15.3 F per nm²", "note": "F* + BBr₃ → Br* + BFBr₂. Its own record lists a doubt.", "r²SCAN+rVV10": -0.33, "HSE06-D3(BJ)": -0.48, "rev-vdW-DF2": -0.29, "RPBE": 0.19, "ωB97M-V": -0.37}, {"member": "fluorinated β-Ga₂O₃(010), with 11.6 F per nm²", "note": "F* + BBr₃ → Br* + BFBr₂. The gas is bound as an adduct, by its B to the surface's F. Once the gas had left, the ligand moved to another atom. It's on the prepared surface, which can rebuild to a lower form.", "r²SCAN+rVV10": -1.8, "HSE06-D3(BJ)": -1.8, "rev-vdW-DF2": -1.51, "RPBE": -0.36, "ωB97M-V": -1.76}, {"member": "α-AlF₃(01-12) at its fivefold site", "note": "F* + BBr₃ → Br* + BFBr₂. The gas is bound as an adduct, by its B to the surface's F. Once the gas had left, the ligand moved to another atom.", "r²SCAN+rVV10": -1.15, "HSE06-D3(BJ)": -1.1, "rev-vdW-DF2": -0.84, "RPBE": 0.27, "ωB97M-V": -1.13}, {"member": "α-AlF₃(01-12) at its sixfold site", "note": "F* + BBr₃ → Br* + BFBr₂. The gas is bound as an adduct, by its B to the surface's F.", "r²SCAN+rVV10": -1.14, "HSE06-D3(BJ)": -1.09, "rev-vdW-DF2": -0.84, "RPBE": 0.24, "ωB97M-V": -1.14}, {"member": "α-AlF₃(01-12) with one added AlF₃ unit", "note": "F* + BBr₃ → Br* + BFBr₂. The gas is bound as an adduct, by its B to the surface's F. Its own record lists a doubt.", "r²SCAN+rVV10": -1.24, "HSE06-D3(BJ)": -1.21, "rev-vdW-DF2": -0.92, "RPBE": 0.22, "ωB97M-V": -1.23}, {"member": "α-cristobalite SiO₂(101) with 4.9 F per nm²", "note": "F* + BBr₃ → Br* + BFBr₂.", "r²SCAN+rVV10": -0.38, "CCSD(T) on a cluster": -0.39, "HSE06-D3(BJ)": -0.44, "rev-vdW-DF2": -0.29, "RPBE": 0.27, "ωB97M-V": -0.4}, {"member": "β-ZrF₄(-111)", "note": "F* + BBr₃ → Br* + BFBr₂.", "r²SCAN+rVV10": -0.56, "HSE06-D3(BJ)": -0.63, "rev-vdW-DF2": -0.4, "RPBE": 0.43, "ωB97M-V": -0.58}, {"member": "β-ZrF₄(100)", "note": "F* + BBr₃ → Br* + BFBr₂. The gas is bound as an adduct, by its B to the surface's F. Its own record lists a doubt.", "r²SCAN+rVV10": -0.7, "HSE06-D3(BJ)": -0.66, "rev-vdW-DF2": -0.33, "RPBE": 0.9, "ωB97M-V": -0.69}], "agreement": {"margin": 0.03, "all methods but RPBE and CCSD(T) on a cluster": {"on_each_member's_sign": {"agree": 24, "disagree": 0}, "on_each_pair's_order": {"agree": 228, "disagree": 14, "too_close_to_tell": 34}}, "all methods": {"on_each_member's_sign": {"agree": 5, "disagree": 18, "too_close_to_tell": 1}, "on_each_pair's_order": {"agree": 184, "disagree": 61, "too_close_to_tell": 31}}, "HSE06-D3(BJ) against r²SCAN+rVV10": {"on_each_member's_sign": {"agree": 24, "disagree": 0}, "on_each_pair's_order": {"agree": 238, "disagree": 9, "too_close_to_tell": 29}, "mean_difference": -0.0575, "mean_absolute_difference_as_percent_of_the_mean_size": 9.6, "mean_absolute_difference_in_changes_between_members_as_percent_of_their_mean_size": 23.5}, "rev-vdW-DF2 against r²SCAN+rVV10": {"on_each_member's_sign": {"agree": 24, "disagree": 0}, "on_each_pair's_order": {"agree": 242, "disagree": 4, "too_close_to_tell": 30}, "mean_difference": 0.233, "mean_absolute_difference_as_percent_of_the_mean_size": 23.5, "mean_absolute_difference_in_changes_between_members_as_percent_of_their_mean_size": 22.1}, "ωB97M-V against r²SCAN+rVV10": {"on_each_member's_sign": {"agree": 24, "disagree": 0}, "on_each_pair's_order": {"agree": 250, "disagree": 3, "too_close_to_tell": 23}, "mean_difference": -0.00792, "mean_absolute_difference_as_percent_of_the_mean_size": 3.8, "mean_absolute_difference_in_changes_between_members_as_percent_of_their_mean_size": 9.5}, "RPBE against r²SCAN+rVV10": {"on_each_member's_sign": {"agree": 5, "disagree": 18, "too_close_to_tell": 1}, "on_each_pair's_order": {"agree": 194, "disagree": 53, "too_close_to_tell": 29}, "mean_difference": 1.19, "mean_absolute_difference_as_percent_of_the_mean_size": 120.2, "mean_absolute_difference_in_changes_between_members_as_percent_of_their_mean_size": 69.9}, "CCSD(T) on a cluster against r²SCAN+rVV10": {"on_each_member's_sign": {"agree": 2, "disagree": 0}, "on_each_pair's_order": {"agree": 1, "disagree": 0}, "mean_difference": -0.02, "mean_absolute_difference_as_percent_of_the_mean_size": 4.5, "mean_absolute_difference_in_changes_between_members_as_percent_of_their_mean_size": 15.4}}}, {"quantity": "the reaction energy, in eV", "methods_and_checks": [{"for": ["GaF₃(01-12) at its fivefold site", "HfF₄(100)", "InF₃(01-12)", "LaF₃(0001)", "LiF(100)", "ScF₃(100) at its fivefold site", "ZnF₂(110)", "amorphous AlOF", "amorphous Al₂O₃ with 7.2 F per nm²", "amorphous HfF₄", "amorphous HfO₂ with 6.7 F per nm²", "fluorinated monoclinic HfO₂(-111), with 18.3 F per nm²", "fluorinated monoclinic ZrO₂(-111), with 18.0 F per nm²", "fluorinated wurtzite ZnO(10-10), with 11.9 F per nm²", "fluorinated α-Al₂O₃(0001), with 10.2 F per nm²", "fluorinated α-Al₂O₃(0001), with 15.3 F per nm²", "fluorinated β-Ga₂O₃(010), with 11.6 F per nm²", "α-AlF₃(01-12) at its fivefold site", "α-AlF₃(01-12) at its sixfold site", "α-AlF₃(01-12) with one added AlF₃ unit", "β-ZrF₄(-111)", "β-ZrF₄(100)"], "about": "A model of a step in thermal atomic layer etching. Materials and reagents are varied systematically, so this pair needn't be a known or workable etch. A star marks what is bound to the surface. Each gas is the one written molecule, though some would condense or form dimers, as those of Al and Ga do strongly. Plane-wave PAW DFT on slabs in the DFT code, with no zero-point terms. A learned potential proposed the structures, r²SCAN+rVV10 converged them, and any other method is a single point on those. This sort missed our check against the temperatures at which chlorosilanes begin to exchange Cl for F on fluoride powders, which tests only an order. Over 14 cases, the path's highest point over the free reagent in r²SCAN+rVV10 put 16 of 22 like pairs (73%) in the measured order, where the mark was 75% and chance gives 50%. No other reagent or sort of surface was tested. Si(CH₃)₄, which doesn't react, lay above SiCl₄ on 5 of the 5 fluorides that have both values, where the mark was 5 of 6. No single step's measured barrier was found. RPBE has no dispersion term, so can put a state that dispersion binds, as it does a large adsorbed molecule, far too high. The methods' agreement is therefore also counted without it. On bare oxides alone, it found a lower one in 4 of 7. "}, {"for": ["amorphous SiO₂ with 4.1 F per nm²", "α-cristobalite SiO₂(101) with 4.9 F per nm²"], "about": "A model of a step in thermal atomic layer etching. Materials and reagents are varied systematically, so this pair needn't be a known or workable etch. A star marks what is bound to the surface. Each gas is the one written molecule, though some would condense or form dimers, as those of Al and Ga do strongly. Plane-wave PAW DFT on slabs in the DFT code, with no zero-point terms. A learned potential proposed the structures, r²SCAN+rVV10 converged them, and any other method is a single point on those. This sort missed our check against the temperatures at which chlorosilanes begin to exchange Cl for F on fluoride powders, which tests only an order. Over 14 cases, the path's highest point over the free reagent in r²SCAN+rVV10 put 16 of 22 like pairs (73%) in the measured order, where the mark was 75% and chance gives 50%. No other reagent or sort of surface was tested. Si(CH₃)₄, which doesn't react, lay above SiCl₄ on 5 of the 5 fluorides that have both values, where the mark was 5 of 6. No single step's measured barrier was found. RPBE has no dispersion term, so can put a state that dispersion binds, as it does a large adsorbed molecule, far too high. The methods' agreement is therefore also counted without it. A value “on a cluster” is a hybrid's on the slab, corrected to the named method on a cluster that is cut from it, and so isn't independent of that hybrid's. On bare oxides alone, it found a lower one in 4 of 7. "}], "members": [{"member": "GaF₃(01-12) at its fivefold site", "note": "F* + BBr₃ → Br* + BFBr₂. Its own record lists a doubt. ", "r²SCAN+rVV10": -0.89, "HSE06-D3(BJ)": -0.89, "rev-vdW-DF2": -0.86, "RPBE": -0.56, "ωB97M-V": -0.93}, {"member": "HfF₄(100)", "note": "F* + BBr₃ → Br* + BFBr₂. Its own record lists a doubt.", "r²SCAN+rVV10": -0.45, "HSE06-D3(BJ)": -0.48, "rev-vdW-DF2": -0.37, "RPBE": -0.21, "ωB97M-V": -0.48}, {"member": "InF₃(01-12)", "note": "F* + BBr₃ → Br* + BFBr₂. Its own record lists a doubt.", "r²SCAN+rVV10": -1.19, "HSE06-D3(BJ)": -1.27, "rev-vdW-DF2": -1.18, "RPBE": -0.99, "ωB97M-V": -1.21}, {"member": "LaF₃(0001)", "note": "F* + BBr₃ → Br* + BFBr₂. Its own record lists a doubt.", "r²SCAN+rVV10": -0.92, "HSE06-D3(BJ)": -1.03, "rev-vdW-DF2": -0.79, "RPBE": -0.58, "ωB97M-V": -1.0}, {"member": "LiF(100)", "note": "F* + BBr₃ → Br* + BFBr₂. Its own record lists a doubt.", "r²SCAN+rVV10": -0.36, "HSE06-D3(BJ)": -0.54, "rev-vdW-DF2": -0.23, "RPBE": -0.14, "ωB97M-V": -0.43}, {"member": "ScF₃(100) at its fivefold site", "note": "F* + BBr₃ → Br* + BFBr₂. Its own record lists a doubt.", "r²SCAN+rVV10": -0.73, "HSE06-D3(BJ)": -0.68, "rev-vdW-DF2": -0.56, "RPBE": -0.33, "ωB97M-V": -0.8}, {"member": "ZnF₂(110)", "note": "F* + BBr₃ → Br* + BFBr₂. The surface after is in the lowest form that was found with the ligand on that atom, and not the path's own. Its own record lists a doubt.", "r²SCAN+rVV10": -1.11, "rev-vdW-DF2": -1.08, "RPBE": -0.82, "HSE06-D3(BJ)": -1.11, "ωB97M-V": -1.16}, {"member": "amorphous AlOF", "note": "F* + BBr₃ → Br* + BFBr₂. The surfaces before and after are each in the lowest form that was found with the ligand on that atom, and not the path's own. In that form, 1 of the surface's own O has changed site. That state's energy includes this, on which the methods can differ much. Any moves count from a rebuilt surface, 0.21 eV below the prepared one in r²SCAN+rVV10, in which the Al atom has 4 F and 2 O as neighbours. An O and an F have also traded sites about 5 Å from that atom, which gives 0.05 eV of that gain. Its own record lists a doubt.", "r²SCAN+rVV10": -0.42, "rev-vdW-DF2": -0.31, "RPBE": -0.17, "HSE06-D3(BJ)": -0.5, "ωB97M-V": -0.45}, {"member": "amorphous Al₂O₃ with 7.2 F per nm²", "note": "F* + BBr₃ → Br* + BFBr₂. It's on the prepared surface, which can rebuild to a lower form. Its own record lists a doubt.", "r²SCAN+rVV10": -0.44, "HSE06-D3(BJ)": -0.51, "rev-vdW-DF2": -0.38, "RPBE": -0.3, "ωB97M-V": -0.5}, {"member": "amorphous HfF₄", "note": "F* + BBr₃ → Br* + BFBr₂. The surface after is in the lowest form that was found with the ligand on that atom, and not the path's own. r²SCAN+rVV10 chose that product, and in RPBE the path's own is lower. Its own record lists a doubt.", "r²SCAN+rVV10": -0.52, "rev-vdW-DF2": -0.42, "RPBE": -0.24, "HSE06-D3(BJ)": -0.54, "ωB97M-V": -0.54}, {"member": "amorphous HfO₂ with 6.7 F per nm²", "note": "F* + BBr₃ → Br* + BFBr₂. The whole face can rebuild to a lower form. The surfaces before and after are each in the lowest form that was found with the ligand on that atom, and not the path's own. Any moves count from a rebuilt surface, 0.21 eV below the prepared one in r²SCAN+rVV10, in which the Hf atom has 5 F and 1 O as neighbours. An O and an F beside that atom have traded sites. Its own record lists a doubt.", "r²SCAN+rVV10": -0.52, "rev-vdW-DF2": -0.48, "RPBE": -0.36, "HSE06-D3(BJ)": -0.66, "ωB97M-V": -0.56}, {"member": "amorphous SiO₂ with 4.1 F per nm²", "note": "F* + BBr₃ → Br* + BFBr₂. It's on the prepared surface, which can rebuild to a lower form. Its own record lists a doubt.", "r²SCAN+rVV10": -0.03, "CCSD(T) on a cluster": 0.03, "HSE06-D3(BJ)": -0.09, "rev-vdW-DF2": -0.04, "RPBE": -0.02, "ωB97M-V": -0.09}, {"member": "fluorinated monoclinic HfO₂(-111), with 18.3 F per nm²", "note": "F* + BBr₃ → Br* + BFBr₂. It's on the prepared surface, which can rebuild to a lower form. The surface after is in the lowest form that was found with the ligand on that atom, and not the path's own. Its own record lists a doubt.", "r²SCAN+rVV10": -0.22, "rev-vdW-DF2": -0.17, "RPBE": 0.03, "HSE06-D3(BJ)": -0.33, "ωB97M-V": -0.29}, {"member": "fluorinated monoclinic ZrO₂(-111), with 18.0 F per nm²", "note": "F* + BBr₃ → Br* + BFBr₂. It's on the prepared surface, which can rebuild to a lower form. Its own record lists a doubt.", "r²SCAN+rVV10": -0.27, "HSE06-D3(BJ)": -0.36, "rev-vdW-DF2": -0.22, "RPBE": -0.01, "ωB97M-V": -0.28}, {"member": "fluorinated wurtzite ZnO(10-10), with 11.9 F per nm²", "note": "F* + BBr₃ → Br* + BFBr₂. It's on the prepared surface, which can rebuild to a lower form. The surface after is in the lowest form that was found with the ligand on that atom, and not the path's own. r²SCAN+rVV10 chose that product, and in RPBE the path's own is lower. Its own record lists a doubt.", "r²SCAN+rVV10": -1.46, "rev-vdW-DF2": -1.36, "RPBE": -1.11, "HSE06-D3(BJ)": -1.54, "ωB97M-V": -1.47}, {"member": "fluorinated α-Al₂O₃(0001), with 10.2 F per nm²", "note": "F* + BBr₃ → Br* + BFBr₂. It's on the prepared surface, which can rebuild to a lower form. Its own record lists a doubt.", "r²SCAN+rVV10": -0.49, "HSE06-D3(BJ)": -0.58, "rev-vdW-DF2": -0.44, "RPBE": -0.35, "ωB97M-V": -0.55}, {"member": "fluorinated α-Al₂O₃(0001), with 15.3 F per nm²", "note": "F* + BBr₃ → Br* + BFBr₂. The surface after is in the lowest form that was found with the ligand on that atom, and not the path's own. Its own record lists a doubt.", "r²SCAN+rVV10": 0.75, "rev-vdW-DF2": 0.76, "RPBE": 1.0, "HSE06-D3(BJ)": 0.56, "ωB97M-V": 0.62}, {"member": "fluorinated β-Ga₂O₃(010), with 11.6 F per nm²", "note": "F* + BBr₃ → Br* + BFBr₂. It's on the prepared surface, which can rebuild to a lower form. The surface after is in the lowest form that was found with the ligand on that atom, and not the path's own.", "r²SCAN+rVV10": -1.28, "rev-vdW-DF2": -1.23, "RPBE": -1.01, "HSE06-D3(BJ)": -1.39, "ωB97M-V": -1.29}, {"member": "α-AlF₃(01-12) at its fivefold site", "note": "F* + BBr₃ → Br* + BFBr₂. Once the gas had left, the ligand moved to another atom. A first search with the ligand held on the reacting atom put it 0.7 eV higher in r²SCAN+rVV10.", "r²SCAN+rVV10": -0.31, "HSE06-D3(BJ)": -0.36, "rev-vdW-DF2": -0.26, "RPBE": -0.14, "ωB97M-V": -0.38}, {"member": "α-AlF₃(01-12) at its sixfold site", "note": "F* + BBr₃ → Br* + BFBr₂.", "r²SCAN+rVV10": -0.31, "HSE06-D3(BJ)": -0.37, "rev-vdW-DF2": -0.26, "RPBE": -0.14, "ωB97M-V": -0.38}, {"member": "α-AlF₃(01-12) with one added AlF₃ unit", "note": "F* + BBr₃ → Br* + BFBr₂. Its own record lists a doubt.", "r²SCAN+rVV10": -0.34, "HSE06-D3(BJ)": -0.37, "rev-vdW-DF2": -0.28, "RPBE": -0.28, "ωB97M-V": -0.39}, {"member": "α-cristobalite SiO₂(101) with 4.9 F per nm²", "note": "F* + BBr₃ → Br* + BFBr₂.", "r²SCAN+rVV10": -0.08, "CCSD(T) on a cluster": -0.03, "HSE06-D3(BJ)": -0.16, "rev-vdW-DF2": -0.09, "RPBE": -0.01, "ωB97M-V": -0.14}, {"member": "β-ZrF₄(-111)", "note": "F* + BBr₃ → Br* + BFBr₂.", "r²SCAN+rVV10": -0.43, "HSE06-D3(BJ)": -0.44, "rev-vdW-DF2": -0.34, "RPBE": -0.25, "ωB97M-V": -0.4}, {"member": "β-ZrF₄(100)", "note": "F* + BBr₃ → Br* + BFBr₂. Its own record lists a doubt.", "r²SCAN+rVV10": -0.45, "HSE06-D3(BJ)": -0.47, "rev-vdW-DF2": -0.36, "RPBE": -0.2, "ωB97M-V": -0.43}], "agreement": {"margin": 0.03, "all methods but RPBE and CCSD(T) on a cluster": {"on_each_member's_sign": {"agree": 23, "disagree": 0, "too_close_to_tell": 1}, "on_each_pair's_order": {"agree": 238, "disagree": 6, "too_close_to_tell": 32}}, "all methods": {"on_each_member's_sign": {"agree": 20, "disagree": 0, "too_close_to_tell": 4}, "on_each_pair's_order": {"agree": 222, "disagree": 15, "too_close_to_tell": 39}}, "HSE06-D3(BJ) against r²SCAN+rVV10": {"on_each_member's_sign": {"agree": 23, "disagree": 0, "too_close_to_tell": 1}, "on_each_pair's_order": {"agree": 245, "disagree": 4, "too_close_to_tell": 27}, "mean_difference": -0.0683, "mean_absolute_difference_as_percent_of_the_mean_size": 12.5, "mean_absolute_difference_in_changes_between_members_as_percent_of_their_mean_size": 12.8}, "rev-vdW-DF2 against r²SCAN+rVV10": {"on_each_member's_sign": {"agree": 23, "disagree": 0, "too_close_to_tell": 1}, "on_each_pair's_order": {"agree": 254, "disagree": 0, "too_close_to_tell": 22}, "mean_difference": 0.0633, "mean_absolute_difference_as_percent_of_the_mean_size": 11.2, "mean_absolute_difference_in_changes_between_members_as_percent_of_their_mean_size": 10.3}, "ωB97M-V against r²SCAN+rVV10": {"on_each_member's_sign": {"agree": 23, "disagree": 0, "too_close_to_tell": 1}, "on_each_pair's_order": {"agree": 251, "disagree": 0, "too_close_to_tell": 25}, "mean_difference": -0.0442, "mean_absolute_difference_as_percent_of_the_mean_size": 8.3, "mean_absolute_difference_in_changes_between_members_as_percent_of_their_mean_size": 7.7}, "RPBE against r²SCAN+rVV10": {"on_each_member's_sign": {"agree": 20, "disagree": 0, "too_close_to_tell": 4}, "on_each_pair's_order": {"agree": 235, "disagree": 7, "too_close_to_tell": 34}, "mean_difference": 0.22, "mean_absolute_difference_as_percent_of_the_mean_size": 37.8, "mean_absolute_difference_in_changes_between_members_as_percent_of_their_mean_size": 21.7}, "CCSD(T) on a cluster against r²SCAN+rVV10": {"on_each_member's_sign": {"agree": 0, "disagree": 0, "too_close_to_tell": 2}, "on_each_pair's_order": {"agree": 1, "disagree": 0}, "mean_difference": 0.055, "mean_absolute_difference_as_percent_of_the_mean_size": 100.0, "mean_absolute_difference_in_changes_between_members_as_percent_of_their_mean_size": 20.0}}}]}